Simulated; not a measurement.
{"formula": "BaBr2", "space_group": "Pnma", "property": "dielectric response", "method": {"name": "r²SCAN perturbation theory for the field, and r²SCAN+rVV10 finite displacements for the vibrations, at 0 K", "program": "dft", "known_error": "In our tests against measurements, in r²SCAN, electronic permittivities of main-group and closed-shell compounds were typically 4% too high (65 crystals), and static ones under 20 were 4% off (85, mostly measured at room temperature)."}, "notes": ["The indices and the reflectance, at normal incidence, hold well below the gap and above the vibrations, and the polarisability is by Clausius and Mossotti's relation. A single permittivity is a mean over directions, and the single index and the reflectance follow from the mean electronic permittivity. The principal indices are listed lowest first, and the birefringence is their spread.", "Tensors have x along a and y in the plane of a and b, and a Born tensor is that of the atom at its site's listed position, with a row for each direction of the field. An element's sites are numbered in the structure's order.", "The listed frequencies are harmonic, at Γ and transverse, with each degenerate set given once. Stability away from Γ wasn't calculated.", "The remaining notes are on the crystal's structure and ground state.", "The gap of a halide in r²SCAN+rVV10 is typically 25 to 35% too narrow, by our tests."], "structure": {"cell": {"a": 8.229, "b": 4.934, "c": 9.921}, "sites": [["Ba", "4c", 0.2481, 0.25, 0.1198], ["Br", "4c", 0.0295, 0.25, 0.8294], ["Br", "4c", 0.1436, 0.25, 0.4313]], "relaxed_in": "r²SCAN+rVV10", "starting_structure": "a measured one from the Crystallography Open Database"}, "values": {"static_permittivity": 9.37, "electronic_permittivity": 3.49, "ionic_permittivity": 5.88, "refractive_index": 1.87, "principal_refractive_indices": [1.86, 1.867, 1.874], "birefringence": 0.013, "reflectance_below_the_gap": 0.091, "electronic_polarisability_Å3_per_formula_unit": 10.9, "static_permittivity_tensor": [[9.77, 0, 0], [0, 8.88, 0], [0, 0, 9.47]], "electronic_permittivity_tensor": [[3.46, 0, 0], [0, 3.48, 0], [0, 0, 3.51]], "born_charges_e": [{"site": "Ba", "mean": 2.67, "tensor": [[2.6, 0, -0.09], [0, 2.67, 0], [-0.12, 0, 2.74]]}, {"site": "Br1", "mean": -1.35, "tensor": [[-1.36, 0, 0.05], [0, -1.45, 0], [0.08, 0, -1.24]]}, {"site": "Br2", "mean": -1.32, "tensor": [[-1.24, 0, -0.1], [0, -1.22, 0], [-0.12, 0, -1.5]]}], "infrared_active_frequencies_cm-1": [44, 56, 84, 85, 89, 95, 98, 113, 114, 116, 137, 137], "permittivity_that_each_adds": [0.66, 0.69, 0.55, 1.34, 1.12, 0.31, 0.08, 0.0, 0.15, 0.46, 0.06, 0.46], "other_optical_frequencies_cm-1": [33, 47, 51, 54, 63, 76, 76, 76, 80, 85, 87, 88, 92, 110, 113, 114, 117, 127, 129, 136, 136], "highest_polar_longitudinal_frequency_cm-1": 171}, "measured": ["Measured: refractive index 1.75 (orthorhombic, at 589 nm).", "Measured: refractive index 1.793 (at 589 nm)."], "ground_state": {"method": "r²SCAN+rVV10", "program": "dft", "energy_above_hull_meV_per_atom": 0, "magnetic_order": "none"}, "notes_on_the_results": {"notes": ["Of the 5.88 that the ions add to the mean permittivity, 1.34 comes from the vibration at 85 cm⁻¹ (kinetic energy 70% Br and 30% Ba), 1.12 from that at 89 cm⁻¹ (55% Br and 45% Ba) and 0.69 from that at 56 cm⁻¹ (77% Br and 23% Ba). The lowest vibration that adds 0.1 or more is at 44 cm⁻¹ (60% Br and 40% Ba), and adds 0.66. The polar vibrations' mean frequency, weighted by what each adds and taken over inverse squares, is 74 cm⁻¹.", "The lowest optical vibration's kinetic energy is 60% Ba and 40% Br, and the highest one's 68% Br and 32% Ba.", "The structure's symmetry forbids piezoelectricity."]}, "run_times": {"this_property": ["r²SCAN+rVV10 finite-difference Γ-point phonons with their ground state (12 atoms, 24 k-points): 21 s on 16 vCPUs (AMD EPYC).", "r²SCAN DFPT permittivity and Born charges with their ground state (12 atoms, 24 k-points, further k-points of its own for the field's response): 10 s on 16 vCPUs (AMD EPYC).", "Together these used 8.3 vCPU-minutes."]}}